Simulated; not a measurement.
{"material": "amorphous Co₇₄Si₁₆Ta₁₀", "nominal_atomic_percent": {"Co": 74.0, "Si": 16.0, "Ta": 10.0}, "how_its_cells_were_made": "The learned potential PET-OMat-S 1.0 cooled 4 melts of about 100 atoms (starting temperature 2000 to 2100 K) at 22 to 23 K/ps, with its pressure corrected to DFT's, to 45% of their starting temperature, and then to 300 K in a few ps. VASP, in r²SCAN at one k-point, with collinear spin from a ferromagnetic start, then relaxed each glass's atoms and volume at 0 K. So fast a quench leaves more disorder than a real glass has, and the composition may really crystallise or unmix.", "cell": "Number 1 of 4. One cell's values scatter about the glass's.", "atoms_in_the_cell": {"Co": 74, "Si": 16, "Ta": 10}, "structure": {"method": "A learned potential's quench, relaxed in r²SCAN by VASP.", "cubic_cell_side_angstrom": 10.512, "positions_angstrom": {"Co": [[9.09, 0.69, 9.98], [1.74, 9.15, 1.5], [3.74, 8.41, 4.66], [0.58, 4.99, 3.72], [9.14, 7.24, 0.91], [4.78, 6.62, 0.03], [5.85, 8.74, 0.43], [8.89, 4.43, 5.0], [9.16, 3.59, 2.8], [7.61, 2.62, 0.48], [4.76, 5.82, 6.68], [7.85, 9.25, 1.63], [7.69, 3.33, 6.78], [3.4, 2.03, 1.76], [0.86, 0.45, 3.6], [6.07, 4.29, 5.36], [7.31, 10.45, 4.63], [5.22, 10.19, 9.2], [1.0, 9.76, 9.53], [2.92, 4.61, 4.98], [9.95, 2.93, 0.38], [0.83, 2.71, 2.36], [3.26, 6.8, 8.5], [0.65, 6.36, 7.77], [1.51, 9.24, 5.9], [2.61, 2.3, 3.94], [4.52, 0.04, 1.25], [9.92, 8.78, 2.85], [2.99, 3.0, 8.68], [9.06, 1.66, 4.8], [10.15, 9.06, 7.58], [0.73, 4.72, 5.99], [9.47, 5.29, 9.67], [6.71, 0.75, 2.27], [2.41, 4.35, 2.46], [2.47, 6.58, 0.95], [4.57, 3.78, 3.48], [9.71, 9.76, 5.0], [0.29, 5.0, 1.17], [6.88, 1.57, 8.57], [9.07, 6.14, 3.08], [4.9, 6.24, 4.3], [5.69, 9.32, 3.15], [7.32, 6.01, 6.79], [2.06, 2.67, 6.55], [4.9, 1.29, 3.73], [0.65, 4.02, 8.65], [4.6, 4.85, 8.91], [3.66, 4.21, 0.55], [6.39, 1.63, 5.99], [4.43, 1.12, 7.54], [7.11, 2.46, 3.92], [6.36, 9.99, 7.21], [2.93, 0.81, 10.02], [1.53, 8.58, 3.8], [0.58, 0.82, 6.19], [7.82, 9.23, 9.17], [8.92, 2.86, 8.8], [6.0, 8.02, 5.55], [6.0, 4.68, 0.74], [7.25, 6.74, 10.23], [8.09, 8.48, 6.52], [7.92, 8.38, 3.92], [2.96, 0.53, 5.44], [2.6, 6.5, 3.53], [4.25, 2.67, 5.57], [0.93, 0.8, 0.94], [10.04, 2.83, 6.73], [6.89, 4.62, 3.1], [3.94, 8.12, 2.18], [2.38, 6.9, 5.96], [3.96, 8.98, 7.11], [8.76, 7.12, 8.37], [3.16, 10.28, 3.2]], "Si": [[9.96, 9.44, 0.64], [2.22, 5.2, 9.7], [0.65, 6.95, 2.34], [8.28, 4.97, 1.09], [6.89, 0.39, 0.09], [1.79, 8.29, 7.88], [2.43, 0.14, 7.76], [1.83, 2.9, 0.23], [4.36, 5.72, 2.14], [5.07, 10.2, 5.39], [5.75, 2.73, 1.94], [2.64, 4.88, 7.3], [7.37, 6.28, 4.63], [5.38, 3.23, 7.5], [0.45, 2.82, 4.61], [9.33, 5.01, 7.35]], "Ta": [[10.09, 7.09, 5.41], [3.37, 8.77, 10.02], [0.58, 7.34, 10.03], [0.59, 1.59, 8.78], [5.85, 7.6, 8.32], [8.65, 0.59, 7.13], [6.6, 7.01, 2.13], [4.98, 2.32, 10.03], [7.07, 4.58, 9.01], [9.14, 1.02, 2.29]]}}, "density": {"method": "The volume that VASP's r²SCAN gave after the learned potential's quench.", "known_error": "Against 31 measured amorphous metals it was 3% high on average, and its root-mean-square error in a change was 9%.", "g_per_cm3": 9.46}}